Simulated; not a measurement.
{"formula": "Fe2SiS4", "space_group": "Pnma", "property": "dielectric response", "method": {"name": "r²SCAN finite displacements for the vibrations and the Born charges, by forces and Berry phases, and HSE06 perturbation theory for the electronic permittivity, at 0 K, in its magnetic order", "program": "dft", "known_error": "In our tests of this method on magnetic insulators in which HSE06 gave a value, most of them with a U, the electronic permittivity was typically 5% from the measured one (12 crystals, whose mean errors reached 10%), and the static one typically 7% (15, many measured at room temperature, whose mean errors reached 21%)."}, "notes": ["Perturbation theory here doesn't take r²SCAN with spin, so the electronic permittivity is HSE06's, on the same structure.", "The indices and the reflectance, at normal incidence, hold well below the gap and above the vibrations, and the polarisability is by Clausius and Mossotti's relation. A single permittivity is a mean over directions, and the single index and the reflectance follow from the mean electronic permittivity. The principal indices are listed lowest first, and the birefringence is their spread.", "Tensors have x along a and y in the plane of a and b, and a Born tensor is that of the atom at its site's listed position, with a row for each direction of the field. An element's sites are numbered in the structure's order.", "The listed frequencies are harmonic, at Γ and transverse, with each degenerate set given once. Stability away from Γ wasn't calculated.", "The remaining notes are on the crystal's structure and ground state.", "r²SCAN's large moments can open a gap in a chalcogenide or pnictide of Fe, Co or Ni that is really a metal, as FeSe is, though a real gap may also be over twice as wide.", "r²SCAN can choose the wrong magnetic order, or give one to a crystal that really has none."], "caution": "Some of these results are doubtful; see the notes after them.", "structure": {"cell": {"a": 12.31, "b": 7.134, "c": 5.802}, "sites": [["Fe", "4a", 0, 0, 0], ["Fe", "4c", 0.2283, 0.25, 0.4886], ["Si", "4c", 0.4122, 0.25, 0.9092], ["S", "4c", 0.0717, 0.25, 0.7396], ["S", "4c", 0.4083, 0.25, 0.2741], ["S", "8d", 0.1661, 0.5144, 0.2518]], "relaxed_in": "r²SCAN", "starting_structure": "a measured one from the Crystallography Open Database"}, "values": {"static_permittivity": 11.1, "electronic_permittivity": 6.39, "ionic_permittivity": 4.69, "refractive_index": 2.53, "principal_refractive_indices": [2.469, 2.525, 2.591], "birefringence": 0.121, "reflectance_below_the_gap": 0.188, "electronic_polarisability_Å3_per_formula_unit": 19.5, "static_permittivity_tensor": [[10.1, 0, 0], [0, 12.3, 0], [0, 0, 10.8]], "electronic_permittivity_tensor": [[6.1, 0, 0], [0, 6.37, 0], [0, 0, 6.71]], "born_charges_e": [{"site": "Fe1", "mean": 2.12, "tensor": [[1.91, -0.69, 0.13], [-0.48, 2.47, -0.02], [0.12, -0.08, 1.98]]}, {"site": "Fe2", "mean": 2.39, "tensor": [[2.38, 0, 0.24], [0, 2.48, 0], [0.08, 0, 2.3]]}, {"site": "Si", "mean": 2.94, "tensor": [[2.28, 0, -0.05], [0, 2.78, 0], [-0.17, 0, 3.76]]}, {"site": "S1", "mean": -1.74, "tensor": [[-1.92, 0, 0.13], [0, -1.57, 0], [0.16, 0, -1.73]]}, {"site": "S2", "mean": -1.85, "tensor": [[-1.32, 0, 0.14], [0, -1.53, 0], [0.07, 0, -2.71]]}, {"site": "S3", "mean": -1.93, "tensor": [[-1.67, 0.41, 0.04], [0.4, -2.32, 0.19], [-0.05, 0.17, -1.8]]}], "infrared_active_frequencies_cm-1": [71, 96, 108, 110, 116, 121, 126, 128, 143, 158, 170, 178, 181, 190, 199, 204, 209, 229, 229, 232, 251, 259, 259, 268, 281, 285, 310, 320, 387, 387, 487, 505, 522, 533, 537], "permittivity_that_each_adds": [0.0, 0.02, 0.03, 0.02, 0.01, 0.27, 0.02, 0.01, 0.03, 0.0, 0.08, 0.93, 0.79, 0.0, 0.17, 0.4, 0.03, 0.02, 0.35, 0.03, 0.04, 0.2, 0.0, 0.08, 0.0, 0.01, 0.31, 0.0, 0.06, 0.0, 0.29, 0.18, 0.0, 0.31, 0.0], "other_optical_frequencies_cm-1": [62, 65, 90, 92, 110, 114, 116, 118, 121, 136, 148, 155, 158, 164, 167, 170, 171, 177, 177, 192, 195, 196, 199, 199, 225, 231, 242, 244, 247, 255, 261, 265, 270, 276, 283, 324, 326, 388, 389, 473, 481, 490, 494, 500, 529, 533], "highest_polar_longitudinal_frequency_cm-1": 573}, "ground_state": {"method": "r²SCAN", "program": "dft", "energy_above_hull_meV_per_atom": 37, "magnetic_order": "antiferromagnetic"}, "notes_on_the_results": {"notes": ["Of the 4.69 that the ions add to the mean permittivity, 0.93 comes from the vibration at 178 cm⁻¹ (kinetic energy 63% Fe, 26% S and 11% Si), 0.79 from that at 181 cm⁻¹ (59% Fe and 33% S) and 0.40 from that at 204 cm⁻¹ (56% Fe, 33% S and 11% Si). The lowest vibration that adds 0.1 or more is at 121 cm⁻¹ (80% Fe and 16% S), and adds 0.27. The polar vibrations' mean frequency, weighted by what each adds and taken over inverse squares, is 204 cm⁻¹. That leaves out those under 121 cm⁻¹, which together add only 0.08.", "The lowest optical vibration's kinetic energy is 63% Fe and 34% S, and the highest one's 62% Si and 37% S.", "Where the gap without exact exchange is narrow or closed, as it is here, HSE06's electronic permittivity can be far off.", "The structure's symmetry forbids piezoelectricity.", "For comparison, the crystal was relaxed again and calculated wholly in PBEsol, with a U of 3.5 eV on Fe. Its volume there is 0.2% larger. Its gap on the k-mesh is then 1.27 eV. That gives a mean electronic permittivity of 7.73 and a static one of 11.9, with the lowest vibration at 62 cm⁻¹. That relaxation, and any run in PBEsol with phonons or Berry phases, count in this record's times, but not in its values.", "The remaining notes are on the crystal's structure and ground state.", "Learned potentials relaxed some other structures of this formula and put them higher, and DFT didn't calculate them, so one may still be lower."]}, "run_times": {"this_property": ["r²SCAN finite-difference Γ-point phonons with their ground state (28 atoms, 80 k-points, spin-polarised): 76 min on 16 vCPUs (Intel Xeon).", "r²SCAN single point with Berry-phase polarisation, 26 runs (28 atoms, 126 k-points, spin-polarised): 70 s to 11 min each on 16 vCPUs, summing to 2.3 h.", "HSE06 single point (28 atoms, 18 k-points, spin-polarised): 2.5 min on 16 vCPUs (Intel Xeon).", "HSE06 DFPT permittivity and Born charges with their ground state (28 atoms, 18 k-points, further k-points of its own for the field's response, spin-polarised): 62 min on 32 vCPUs (Intel Xeon).", "PBEsol+U single point, 2 runs (28 atoms, 16 k-points, spin-polarised): 50 to 56 s each on 4 vCPUs (Intel Xeon).", "PBEsol+U single point (28 atoms, 80 k-points, spin-polarised): 61 s on 16 vCPUs (Intel Xeon).", "PBEsol+U search for the lowest filling of the orbitals (28 atoms, 6 k-points, spin-polarised, light settings): 2.2 min on 4 vCPUs (Intel Xeon).", "PBEsol+U relaxation (28 atoms, 16 k-points, spin-polarised, 6 steps): 44 s on 16 vCPUs (Intel Xeon).", "PBEsol+U single point with band energies, 2 runs (28 atoms, 80 k-points, spin-polarised): 28 s (bands at 32 k-points) and 54 s (bands at 80 k-points) on 16 vCPUs.", "PBEsol+U DFPT Γ-point phonons, permittivity and Born charges with their ground state (28 atoms, 48 k-points, 192-point k-mesh for the field's response in a reduced basis, spin-polarised): 2.2 h on 32 vCPUs (Intel Xeon).", "Together these used 164 vCPU-hours."]}}